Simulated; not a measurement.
{"formula": "Nb2AlC", "space_group": "P6_3/mmc", "property": "relaxed structure and ground state", "method": {"name": "PBEsol", "program": "dft", "in_general": "The crystal is relaxed with density functional theory in a plane-wave PAW code, using PBEsol, a GGA functional, with spin. DFT starts from a learned potential's guess (PET-MAD or PET-OMat) where that lies near the starting structure, and from the starting structure too where the guess goes far. A few collinear magnetic orders are tried wherever a moment survives, and the relaxation keeps the starting symmetry unless such an order lowers it. All this is at 0 K, for perfectly ordered crystals, without zero-point energy, spin–orbit coupling, a Hubbard U or long-range dispersion forces."}, "structure": {"cell": {"a": 3.092, "c": 13.846}, "sites": [["Nb", "4f", "1/3", "2/3", 0.5888], ["Al", "2c", "1/3", "2/3", 0.25], ["C", "2a", 0, 0, 0]], "relaxed_in": "PBEsol", "starting_structure": "a calculated one from the Materials Project", "before_relaxation": {"space_group": "P6_3/mmc", "cell": {"a": 3.123, "c": 13.938}, "sites": [["Nb", "4f", "1/3", "2/3", 0.5897], ["Al", "2c", "1/3", "2/3", 0.25], ["C", "2a", 0, 0, 0]]}}, "values": {"volume_Å3_per_atom": 14.33, "density_g_per_cm3": 6.51, "formation_energy_eV_per_atom": -0.579, "band_gap_eV": 0.0, "magnetic_order": "none"}, "notes_on_the_results": {"notes": ["Relaxed Nb₂AlC: space group P6_3/mmc, 8 atoms in the primitive cell, 14.33 Å³ per atom, 6.51 g/cm³", "Neighbours: Nb has 3 C at 2.17 Å, 3 Al at 2.86 Å and 9 Nb (3 at 3.04 and 6 at 3.09 Å). Al has 6 Nb at 2.86 Å and 6 Al at 3.09 Å [anticuboctahedron]. C has 6 Nb at 2.17 Å [CNb₆ octahedron].", "Formation energy: −0.579 eV per atom, from bcc Nb (space group Im-3m), fcc Al (space group Fm-3m) and graphite (space group P6_3/mmc).", "Magnetism: no moments. No lower state came from starting with parallel spins.", "Band gap (PBEsol): none, so it is a metal. The density of states at the Fermi level, averaged over about 0.1 eV, is 0.42 per eV per atom."]}, "run_times": {"this_calculation": ["PBEsol single point, 5 runs (8 atoms): from 7 s (432 k-points, light settings) to 16 s (128 k-points, spin-polarised) on 4 vCPUs (Intel Xeon), summing to 52 s.", "PBEsol relaxation, 2 runs (8 atoms): 13 s (432 k-points, 5 steps) and 35 s (1,024 k-points, 4 steps) on 4 vCPUs (Intel Xeon).", "PBEsol single point with band energies (8 atoms, 507 k-points, bands at 164 k-points): 27 s on 4 vCPUs (Intel Xeon).", "Together these used 8.5 vCPU-minutes."]}}